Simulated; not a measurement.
{"formula": "V4O7", "space_group": "P-1", "property": "sound speeds, the Debye temperature, and rough estimates of the thermal conductivity", "method": {"name": "Christoffel's equation for sound, starting from the crystal as relaxed in rVV10", "program": "VASP 6.6.1", "run_in": "rVV10", "by_quantity": ["Debye temperature, longitudinal speed of sound, transverse speed of sound: rVV10, from the elastic constants"], "in_general": "The elastic constants, from strained cells in the ground state's own method, give the speeds and the Debye temperature. Cahill's model gives the conductivity of a glass, and Slack's formula a rough one for the crystal, with no scattering calculated and the anharmonicity guessed from Poisson's ratio. In our test on 51 measured crystals, with r²SCAN's elastic constants, Slack's was typically off by a factor of 2.6, either way. The ground state's own program gives the stresses. Our own scripts fit the elastic constants to them, and apply the published formulas.", "caveats": ["The ground state's runs didn't search the filling of the open d or f shell, so a state of lower energy, perhaps with a gap, may have been missed."]}, "structure": {"cell": {"a": 5.569, "b": 6.835, "c": 7.062, "alpha": 64.46, "beta": 70.73, "gamma": 75.31}, "sites": [["V", "2i", 0.1835, 0.1032, 0.2576], ["V", "2i", 0.1879, 0.0945, 0.7601], ["V", "2i", 0.2804, 0.6293, 0.5856], ["V", "2i", 0.2889, 0.628, 0.083], ["O", "2i", 0.0274, 0.1722, 0.0188], ["O", "2i", 0.0842, 0.3898, 0.2572], ["O", "2i", 0.1703, 0.7748, 0.2982], ["O", "2i", 0.2064, 0.947, 0.5648], ["O", "2i", 0.3543, 0.3341, 0.5907], ["O", "2i", 0.3999, 0.5322, 0.84], ["O", "2i", 0.4711, 0.8973, 0.8626]], "relaxed_in": "rVV10", "starting_structure": "a measured one from the Crystallography Open Database"}, "values": {"longitudinal_sound_speed_of_a_polycrystal_in_km/s": 8.23, "shear_sound_speed_of_a_polycrystal_in_km/s": 4.25, "Debye_mean_of_the_sound_speeds_in_km/s": 4.74, "highest_sound_speed_in_any_direction_in_km/s": 8.66, "lowest_sound_speed_in_any_direction_in_km/s": 3.48, "acoustic_impedance_of_a_polycrystal_in_MRayl": 38.0, "Debye_temperature_from_the_elastic_constants_in_K": 649, "least_lattice_thermal_conductivity_at_300_K_by_Cahill's_model_in_W/(m_K)": 1.45, "lattice_thermal_conductivity_at_300_K_by_Slack's_formula_in_W/(m_K)": null}, "notes_on_the_results": {"notes": ["Sound, from the elastic constants by VASP's rVV10: in a polycrystal 8.23 km/s lengthwise and 4.25 in shear, from a bulk modulus of 202 GPa, a shear modulus of 83.5 GPa and a density of 4.62 g/cm³. Its acoustic impedance is 38.0 MRayl.", "The three waves' speeds in km/s are 7.81, 4.77 and 4.15 along a; 8.14, 4.53 and 4.07 along b; 8.41, 4.44 and 3.67 along c. Over all directions they range from 3.48 to 8.66.", "Debye temperature: 649 K, from a mean speed of 4.74 km/s, which is over the single crystal's directions and weights the slowest waves most.", "Cahill's model gives 1.45 W/(m K) at 300 K for the conductivity that its lattice would have as a glass, which is roughly the least that it could have.", "In rVV10 it is a metal, whose electrons carry and scatter heat, so Slack's estimate is left out."]}, "run_times": {"this_calculation": ["The learned potential PET-OMat, finite-difference Hessian to precondition DFT's relaxation, 13 runs (22 atoms): 11 to 13 s each on 4 vCPUs (AMD EPYC), summing to 2.6 min.", "VASP, rVV10 relaxation in a fixed cell for the elastic constants, 13 runs (22 atoms, 504 k-points, spin-polarised): from 2.4 h (6 steps) to 9.8 h (9 steps) on 32 vCPUs, summing to 78 h.", "Together these used 2501 vCPU-hours."]}}